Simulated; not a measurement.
{"formula": "Na3Ce2ThS6", "space_group": "C2/m", "property": "orbital make-up of the electronic states", "method": {"name": "r²SCAN, with Löwdin's projections of the states", "program": "our DFT code", "known_error": "In our tests on 61 crystals, our DFT code and VASP agreed within 0.05 eV on a centre and 1 point on a share nine times in ten, but another choice of orbitals often changes a share by 10 to 60% of itself, and typically moves a centre by 0.1 eV, or by 0.3 for an early metal's d and 0.7 for a metal's p."}, "notes": ["Our DFT code projects the states on free atoms' orbitals, made orthogonal by Löwdin's method, and our own script averages over energy, so counts and shares are approximate.", "A shell's centre is the mean energy of the middle 80% of its filled states, over all its element's atoms, and its marks are the means around their 10% and 90% points. Its count includes its share of the bonds, so a formally empty shell has one too.", "Energies are from the Fermi level, and states are counted down to −12 eV, or −17 for Ce 5d, Th 6d and S 3p. A shell may have gaps between its marks, so its centre is a mean and needn't be a level. Weight in a distant band can pull a mark far out, and the centre too.", "Densities of states are of both spins, and are converged to about 5%, except beside narrow peaks and in dips. Those at the Fermi level are averaged over about 0.1 eV, so beside a steep edge they take in its tail.", "The rest of the states lies in shells that aren't named, such as most elements' outer s, or in no orbital, as between the atoms. Most metals' empty p shells aren't projected on, so their neighbours' counts and shares take in part of that weight.", "The d shells of Ce and Th are wide enough to take in part of the neighbours' states, so their weight in the filled states and at the Fermi level can be too high.", "The f shell of Th is empty in the free atom, so its count is mixed in from other states, and its weight in the filled states and at the Fermi level depends much on the projection.", "These states are calculated without spin–orbit coupling, which would split Ce 4f, Th 5f and Th 6d.", "The remaining notes are on the crystal's structure and ground state.", "r²SCAN leaves the 4f electron of trivalent Ce at the Fermi level, which can make an insulator a metal. A partly filled 4f shell has several states in r²SCAN, and a calculation can end in one that is up to 0.1 eV per atom above the lowest.", "r²SCAN can give a metal moments that are too large, or that the real one lacks, and can choose the wrong order."], "caution": "The crystal's structure or ground state is in some doubt; see the notes after the results.", "values": {"filled_shells": {"Ce 5d": {"electrons_per_atom": 1.8, "centre_eV": null, "lower_mark_eV": null, "upper_mark_eV": -1.4}, "Ce 4f": {"electrons_per_atom": 1.3, "centre_eV": -0.95, "lower_mark_eV": -3.1, "upper_mark_eV": -0.4}, "Th 6d": {"electrons_per_atom": 2.3, "centre_eV": null, "lower_mark_eV": null, "upper_mark_eV": -2.2}, "Th 5f": {"electrons_per_atom": 0.6, "centre_eV": -3.75, "lower_mark_eV": -4.7, "upper_mark_eV": -2.1}, "S 3p": {"electrons_per_atom": 4.8, "centre_eV": -4.28, "lower_mark_eV": -5.3, "upper_mark_eV": -3.5}}, "states_at_the_fermi_level_per_eV_per_atom": 0.6, "mean_states_per_eV_per_atom_in_ranges_from_the_fermi_level": {"−1.5 to 0 eV": 0.17, "−0.3 to 0 eV": 0.29, "0 to 0.3 eV": 1.14, "0 to 1.5 eV": 1.9}, "shares_at_the_fermi_level_percent": {"Ce 4f": 53, "Ce 5d": 23, "Th 6d": 11, "S 3p": 4, "Th 5f": 4, "the rest": 5}, "states_at_the_fermi_level_per_eV_per_atom_of_its_element": {"Ce 5d": 0.82, "Ce 4f": 1.91, "Th 6d": 0.79, "Th 5f": 0.31, "S 3p": 0.053}}, "structure": {"cell": {"a": 7.159, "b": 12.403, "c": 7.073, "beta": 109.74}, "sites": [["Na", "2a", 0, 0, 0], ["Na", "4g", 0, 0.3322, 0], ["Ce", "4h", 0, 0.1667, 0.5], ["Th", "2d", 0, 0.5, 0.5], ["S", "4i", 0.2539, 0, 0.7373], ["S", "8j", 0.2424, 0.3375, 0.739]], "relaxed_in": "r²SCAN", "starting_structure": "a calculated one from the Alexandria database"}, "ground_state": {"method": "r²SCAN", "program": "our DFT code", "energy_above_hull_meV_per_atom": 32, "magnetic_order": "antiferromagnetic", "kind_of_order_is_decided_in_this_method": false}, "notes_on_the_results": {"notes": ["Part of Ce 5d lies far down, among the s bands, which pull its lower mark down to −12.6 eV, and can pull its centre too, which comes out at −5.04 eV, so neither is given as a value.", "Part of Th 6d lies far down, among the s bands, which pull its lower mark down to −13.7 eV, and can pull its centre too, which comes out at −5.61 eV, so neither is given as a value.", "Within 1.5 eV of the Fermi level the density of states, per eV and atom and averaged over about 0.1 eV, is highest (3.28) at +1.10 eV. Unaveraged, it is under 0.002, as in a gap or a very light band, from about −3.24 to −0.89 eV.", "The remaining notes are on the crystal's structure and ground state.", "The magnetic order is undecided, since the lowest states are too close to rank with confidence.", "The ground state's Fermi level lies about 0.3 eV above a gap of about 0.4 eV, with 2 electrons between them for every 24 atoms."]}, "run_times": {"this_property": ["Our DFT code, r²SCAN single point with density of states (24 atoms, 108 k-points, 605-point k-mesh for the density of states, spin-polarised): 4.3 min on 16 vCPUs (Intel Xeon)."]}}